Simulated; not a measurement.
{"formula": "Sr16V12O39", "space_group": "P1", "property": "relaxed structure and formation energy", "method": {"name": "r²SCAN+U (U = 1 eV on V)", "program": "dft", "known_error": "On oxides and halides with a U in our tests, it missed measured formation enthalpies by 0.03 eV per atom and volumes by 1% on average. Its competing phases and elements may have used any of our builds. Put on one zero, their energies agreed within 0.13 meV per atom in nine of ten, but about one magnetic run in fifty ended in another state."}, "notes": ["A learned potential took the relaxation's first steps, and DFT finished it. No distortion of lower symmetry was looked for, except any that an order of spins or orbitals brings, so the crystal may be unstable against one.", "The hull is built from a list of measured and predicted phases of these elements, in the same method. Most of those were relaxed by a learned potential and then loosely by DFT, which in a few left the potential's cell as it was.", "The energies of the metals with a U, and of O₂, F₂ and Cl₂, each have a shift that is fitted to measured formation enthalpies.", "A label such as Sr1 counts that element's sites, in the structure's order.", "The formation energy is relative to fcc Sr (ferromagnetic in r²SCAN, unlike the real metal; the moments lower that metal by about 8 meV per Sr atom), V's fitted energy and O₂'s fitted energy.", "Our list of phases has no other structure of this formula, so none was compared.", "The relaxed crystal is itself among the listed phases, one from the Materials Project.", "In our tests on oxides, the gap in r²SCAN with a U missed measured ones by 0.5 eV on average, and was about as often too wide as too narrow.", "r²SCAN+U can choose the wrong magnetic order, or give one to a crystal that really has none."], "caution": "Some of these results are doubtful; see the notes after them.", "structure": {"cell": {"a": 7.715, "b": 8.628, "c": 14.308, "alpha": 79.55, "beta": 82.26, "gamma": 63.45}, "sites": [["Sr", "1a", 0, 0, 0], ["Sr", "1a", 0.0267, 0.0703, 0.7332], ["Sr", "1a", 0.1624, 0.3757, 0.5448], ["Sr", "1a", 0.1919, 0.4439, 0.2741], ["Sr", "1a", 0.2314, 0.5111, 0.0004], ["Sr", "1a", 0.2685, 0.5757, 0.7341], ["Sr", "1a", 0.4168, 0.8659, 0.5442], ["Sr", "1a", 0.4492, 0.9307, 0.2742], ["Sr", "1a", 0.4827, -0.0001, 0.0004], ["Sr", "1a", 0.5184, 0.0698, 0.7367], ["Sr", "1a", 0.6731, 0.3748, 0.5445], ["Sr", "1a", 0.71, 0.4439, 0.2741], ["Sr", "1a", 0.7397, 0.5116, 0.0005], ["Sr", "1a", 0.7703, 0.5779, 0.7343], ["Sr", "1a", 0.928, 0.8664, 0.5438], ["Sr", "1a", 0.9658, 0.9308, 0.2741], ["V", "1a", 0.0611, 0.1544, 0.4134], ["V", "1a", 0.097, 0.22, 0.1373], ["V", "1a", 0.1298, 0.2915, 0.8611], ["V", "1a", 0.3122, 0.6506, 0.4157], ["V", "1a", 0.346, 0.7203, 0.1405], ["V", "1a", 0.383, 0.7863, 0.8598], ["V", "1a", 0.5601, 0.1471, 0.4307], ["V", "1a", 0.5984, 0.2239, 0.1245], ["V", "1a", 0.6309, 0.2933, 0.857], ["V", "1a", 0.8106, 0.6526, 0.418], ["V", "1a", 0.8472, 0.7186, 0.1398], ["V", "1a", 0.879, 0.797, 0.8573], ["O", "1a", -0.0007, 0.5501, 0.868], ["O", "1a", 0.0451, 0.1159, 0.5542], ["O", "1a", 0.0535, 0.6539, 0.4142], ["O", "1a", 0.0801, 0.1871, 0.2711], ["O", "1a", 0.1044, 0.7167, 0.141], ["O", "1a", 0.1123, 0.2557, 0.0044], ["O", "1a", 0.1295, 0.7913, 0.8624], ["O", "1a", 0.1458, 0.3294, 0.7214], ["O", "1a", 0.1877, 0.9004, 0.4138], ["O", "1a", 0.2231, 0.9684, 0.1365], ["O", "1a", 0.258, 0.034, 0.8648], ["O", "1a", 0.2905, 0.622, 0.5569], ["O", "1a", 0.3262, 0.6916, 0.2785], ["O", "1a", 0.3299, 0.1596, 0.4028], ["O", "1a", 0.3507, 0.2202, 0.1391], ["O", "1a", 0.3691, 0.7419, 0.0038], ["O", "1a", 0.3733, 0.2915, 0.8631], ["O", "1a", 0.3967, 0.831, 0.7178], ["O", "1a", 0.4321, 0.4102, 0.4164], ["O", "1a", 0.4785, 0.4471, 0.1573], ["O", "1a", 0.5017, 0.5504, 0.8588], ["O", "1a", 0.5412, 0.1203, 0.5601], ["O", "1a", 0.5685, 0.6537, 0.4144], ["O", "1a", 0.5913, 0.7168, 0.1407], ["O", "1a", 0.6124, 0.2593, 0.9981], ["O", "1a", 0.6306, 0.7915, 0.8629], ["O", "1a", 0.6498, 0.3245, 0.7199], ["O", "1a", 0.6847, 0.9085, 0.4107], ["O", "1a", 0.7099, 0.9852, 0.1552], ["O", "1a", 0.7605, 0.0311, 0.8622], ["O", "1a", 0.794, 0.6177, 0.5569], ["O", "1a", 0.792, 0.1596, 0.403], ["O", "1a", 0.8301, 0.686, 0.2725], ["O", "1a", 0.8424, 0.2201, 0.1392], ["O", "1a", 0.8538, 0.7704, 0.0108], ["O", "1a", 0.8863, 0.2916, 0.8631], ["O", "1a", 0.8994, 0.8242, 0.7195], ["O", "1a", 0.9378, 0.4009, 0.4136], ["O", "1a", 0.9699, 0.4744, 0.1373]], "relaxed_in": "r²SCAN+U (U = 1 eV on V)", "before_relaxation": {"source": "a calculated one from the Materials Project", "space_group": "P1", "cell": {"a": 7.86, "b": 8.783, "c": 14.421, "alpha": 79.47, "beta": 82.13, "gamma": 63.48}, "sites": [["Sr", "1a", 0, 0, 0], ["Sr", "1a", 0.0273, 0.0704, 0.7316], ["Sr", "1a", 0.1662, 0.3731, 0.5425], ["Sr", "1a", 0.1945, 0.4453, 0.2709], ["Sr", "1a", 0.2316, 0.5119, 0.0003], ["Sr", "1a", 0.2719, 0.5744, 0.7324], ["Sr", "1a", 0.4192, 0.8681, 0.5414], ["Sr", "1a", 0.4516, 0.9315, 0.2711], ["Sr", "1a", 0.4875, 0, 0.0006], ["Sr", "1a", 0.5233, 0.0693, 0.7353], ["Sr", "1a", 0.6774, 0.3723, 0.5424], ["Sr", "1a", 0.7122, 0.4449, 0.2709], ["Sr", "1a", 0.7432, 0.5124, 0.0004], ["Sr", "1a", 0.7737, 0.5773, 0.7324], ["Sr", "1a", 0.9288, 0.8691, 0.5416], ["Sr", "1a", 0.9688, 0.9319, 0.2708], ["V", "1a", 0.0637, 0.1527, 0.4139], ["V", "1a", 0.0985, 0.222, 0.1371], ["V", "1a", 0.1328, 0.292, 0.8574], ["V", "1a", 0.3142, 0.6504, 0.4162], ["V", "1a", 0.3483, 0.7221, 0.1376], ["V", "1a", 0.3851, 0.7883, 0.855], ["V", "1a", 0.5621, 0.1487, 0.4296], ["V", "1a", 0.6002, 0.225, 0.1244], ["V", "1a", 0.6342, 0.2927, 0.8546], ["V", "1a", 0.8128, 0.6533, 0.4164], ["V", "1a", 0.8486, 0.7216, 0.1377], ["V", "1a", 0.8825, 0.7958, 0.8549], ["O", "1a", 0.0042, 0.5479, 0.8632], ["O", "1a", 0.0462, 0.117, 0.5559], ["O", "1a", 0.063, 0.6537, 0.4135], ["O", "1a", 0.0819, 0.1885, 0.2705], ["O", "1a", 0.0985, 0.7214, 0.1392], ["O", "1a", 0.1154, 0.2554, 0.0031], ["O", "1a", 0.1331, 0.7908, 0.8613], ["O", "1a", 0.1499, 0.3275, 0.7178], ["O", "1a", 0.1898, 0.9005, 0.4128], ["O", "1a", 0.2258, 0.9698, 0.135], ["O", "1a", 0.2613, 0.0331, 0.8629], ["O", "1a", 0.2966, 0.6158, 0.555], ["O", "1a", 0.3316, 0.6885, 0.2739], ["O", "1a", 0.3338, 0.155, 0.4042], ["O", "1a", 0.3522, 0.2207, 0.1424], ["O", "1a", 0.3688, 0.7449, 0.0054], ["O", "1a", 0.3739, 0.291, 0.8605], ["O", "1a", 0.3996, 0.8295, 0.7153], ["O", "1a", 0.4403, 0.4039, 0.4089], ["O", "1a", 0.4799, 0.4526, 0.1508], ["O", "1a", 0.5035, 0.5518, 0.8588], ["O", "1a", 0.5454, 0.1164, 0.5606], ["O", "1a", 0.5655, 0.6517, 0.4136], ["O", "1a", 0.5978, 0.7212, 0.1403], ["O", "1a", 0.6165, 0.2567, 0.9961], ["O", "1a", 0.6331, 0.7907, 0.8613], ["O", "1a", 0.6515, 0.3284, 0.7158], ["O", "1a", 0.6897, 0.9046, 0.4092], ["O", "1a", 0.7138, 0.9845, 0.1513], ["O", "1a", 0.7638, 0.031, 0.8585], ["O", "1a", 0.7963, 0.6184, 0.5552], ["O", "1a", 0.7967, 0.1551, 0.404], ["O", "1a", 0.8315, 0.6872, 0.2736], ["O", "1a", 0.8435, 0.2206, 0.1427], ["O", "1a", 0.8599, 0.7653, 0.0058], ["O", "1a", 0.8923, 0.2913, 0.8607], ["O", "1a", 0.904, 0.8232, 0.7154], ["O", "1a", 0.9384, 0.4044, 0.4128], ["O", "1a", 0.972, 0.4752, 0.135]]}}, "values": {"formation_energy_eV_per_atom": -2.968, "energy_above_hull_meV_per_atom": 0, "band_gap_eV": 0.34, "density_g_per_cm3": 5.24, "volume_Å3_per_atom": 12.48, "magnetic_order": "ferrimagnetic", "kind_of_order_is_decided_in_this_method": false, "net_moment_μB_per_formula_unit": 2.0, "dimensions_of_bonding": 3, "is_polar": true, "nearest_neighbours_Å": {"V–O": 1.78, "Sr–O": 2.44}, "neighbours": {"Sr1, Sr5, Sr9 and Sr13": "12 O at 2.65 to 2.96 Å [SrO₁₂ cuboctahedron]", "Sr2, Sr3, Sr6, Sr7, Sr11, Sr14 and Sr15": "9 O at 2.44 to 2.82 Å", "Sr4, Sr8, Sr12 and Sr16": "11 O at 2.59 to 2.83 Å", "Sr10": "9 O at 2.48 to 2.77 Å", "V1 and V9": "6 O at 1.90 to 2.08 Å [VO₆ octahedron, angles 86 to 94°]", "V2, V3, V4, V5, V6, V10, V11 and V12": "6 O at 1.82 to 2.16 Å [VO₆ octahedron, uneven bonds, angles 84 to 94°]", "V7 and V8": "5 O at 1.78 to 2.01 Å [VO₅ square pyramid]", "O1, O3, O4, O5, O6, O7, O9, O10, O11, O13, O15, O16, O17, O19, O21, O23, O24, O25, O26, O28, O30, O33, O34, O36, O38 and O39": "2 V at 1.78 to 2.04 Å (169 to 180° apart) and 4 Sr at 2.60 to 2.83 Å", "O2, O8, O12, O18, O22, O27, O31 and O37": "1 V at 1.82 to 1.99 Å and 5 Sr at 2.44 to 2.81 Å", "O14, O32 and O35": "2 V (1 at 1.82 to 1.83 and 1 at 2.08 to 2.16 Å) (163 to 173° apart) and 4 Sr at 2.66 to 2.82 Å", "O20 and O29": "2 V (1 at 1.83 to 1.84 and 1 at 2.09 to 2.10 Å) (159 to 160° apart) and 4 Sr (2 at 2.59 to 2.61 and 2 at 2.96 Å)"}, "shortest_distances_of_other_pairs_Å": {"Sr–V": 3.2, "Sr–Sr": 3.7, "V–V": 3.76}, "lowest_mixture_of_other_formulas": [{"formula": "Sr20V15O49", "space_group": "I4", "share_of_atoms": 0.964, "formation_energy_eV_per_atom": -2.968, "structure_is_from": "the Materials Project"}, {"formula": "Sr3V2O6", "space_group": "R-3c", "share_of_atoms": 0.032, "formation_energy_eV_per_atom": -2.885, "structure_is_by_analogy": true}, {"formula": "SrV2O4", "space_group": "Pmmn", "share_of_atoms": 0.004, "formation_energy_eV_per_atom": -2.745, "structure_is_by_analogy": true}], "energy_above_that_mixture_meV_per_atom": -3}, "notes_on_the_results": {"notes": ["Through its 9 to 12 O, each Sr shares faces with 5 to 6 Sr and 4 to 8 V, edges with 0 to 4 Sr and 0 to 2 V, and corners with 8 to 12 Sr and 0 to 1 V. Through its 5 to 6 O, each V shares faces with 4 to 8 Sr, edges with 0 to 4 Sr, and corners with 0 to 1 Sr and 4 to 6 V (V–O–V 159 to 180°).", "The magnetic order is undecided, since the lowest states are too close to rank with confidence.", "Occupations of the d shells' natural orbitals, out of 1 for each spin, with U = 1 eV on V: V1, majority 0.97, 0.78, 0.31, 0.22 × 2 and minority 0.26, 0.21, 0.15, 0.11, 0.10; V2, majority 0.94, 0.35, 0.31, 0.28, 0.25 and minority 0.30, 0.27, 0.20, 0.19, 0.15; V3, majority 0.95, 0.37, 0.34, 0.29, 0.28 and minority 0.30, 0.27, 0.17, 0.16, 0.13; V4, majority 0.93, 0.36, 0.35, 0.29, 0.28 and minority 0.30, 0.27, 0.18, 0.16, 0.13. Other sites are left out.", "The electrons with a U may settle in several states, and this is the lowest that a search found in this cell.", "Whether the band gap is direct is left open, since the calculated cell is nearly 4 copies of a smaller one, whose bands it folds together."]}, "run_times": {"relaxation_and_ground_state": ["The learned potential PET-OMat, first guess at the structure, which DFT may not use (67 atoms): 21 s on 4 vCPUs (AMD EPYC).", "r²SCAN+U single point, 5 runs (67 atoms, spin-polarised): from 6 s (12 k-points) to 22 s (126 k-points) on one H100 GPU, summing to 46 s.", "r²SCAN+U single point, 61 runs: from 39 s (67 atoms, 12 k-points, spin-polarised, light settings) to 8.3 min (134 atoms, 20 k-points, spin-polarised, light settings) on 16 vCPUs, summing to 4.1 h.", "r²SCAN+U single point, 4 runs (spin-polarised): from 8.1 min (67 atoms, 140 k-points) to 16 min (134 atoms, 70 k-points) on 32 vCPUs (AMD EPYC), summing to 43 min.", "r²SCAN+U search for the lowest filling of the orbitals, 2 runs (67 atoms, 4 k-points, spin-polarised, light settings): 54 s to 13 min each on 16 vCPUs (AMD EPYC).", "r²SCAN+U relaxation, 2 runs (67 atoms, spin-polarised): 17 s (24 k-points, 10 steps) and 23 s (60 k-points, 6 steps) on one H100 GPU.", "r²SCAN+U relaxation, 4 runs (spin-polarised): from 4.8 min (67 atoms, 24 k-points, 8 steps) to 20 min (134 atoms, 16 k-points, 9 steps) on 16 vCPUs (AMD EPYC), summing to 50 min.", "r²SCAN+U single point with band energies, 3 runs (67 atoms, 140 k-points, spin-polarised): from 13 min (bands at 36 k-points) to 17 min (bands at 114 k-points) on 16 vCPUs (AMD EPYC), summing to 43 min.", "Together these used 117 vCPU-hours and 86 s of an H100."]}}